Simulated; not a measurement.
{"formula": "Ba3Ca2Sb3", "space_group": "P6_3/mcm", "property": "Bader charges", "method": {"name": "r²SCAN+rVV10, with Bader's analysis of the density", "program": "our DFT code", "known_error": "In our tests on over 100 crystals, our DFT code's and VASP's mean charges of an element differed by 0.01 e in the median, and by about 0.3 e at most, in perchlorates, where our DFT code's match a calculation with all the electrons."}, "notes": ["A Bader charge is not an oxidation state: in a salt it's usually smaller, and in an alloy it also counts how the atoms share the space.", "Our own script averages the atoms' charges, and gives any maximum of the density on a bond between two like atoms of a non-metal or metalloid to those atoms.", "The values leave out spin–orbit coupling.", "The remaining notes are on the crystal's structure and ground state.", "r²SCAN+rVV10 can choose the wrong magnetic order, or give one to a crystal that really has none."], "caution": "The crystal's structure or ground state is in some doubt; see the notes after the results.", "structure": {"cell": {"a": 9.721, "c": 7.27}, "sites": [["Ba", "6g", 0.2544, 0, 0.25], ["Ca", "4d", "1/3", "2/3", 0], ["Sb", "6g", 0.6041, 0, 0.25]], "relaxed_in": "r²SCAN+rVV10", "starting_structure": "a calculated one from the Alexandria database"}, "values": {"mean_charges_e": {"Ba": 1.11, "Ca": 1.39, "Sb": -1.94}, "mean_basin_volumes_Å3": {"Ba": 32.3, "Ca": 17.1, "Sb": 53.0}, "electrons_outside_the_atoms_per_formula_unit": 0.29}, "ground_state": {"method": "r²SCAN+rVV10", "program": "our DFT code", "energy_above_hull_meV_per_atom": 65, "magnetic_order": "ferromagnetic", "kind_of_order_is_decided_in_this_method": false}, "notes_on_the_results": {"notes": ["The density has maxima away from the nuclei, whose 0.29 electrons per formula unit belong to no atom.", "The basins leave out 2% of the cell, where the density is under 0.001 electrons per bohr³ or belongs to no atom.", "The remaining notes are on the crystal's structure and ground state.", "The magnetic order is undecided, since a rougher run with opposed spins, which are slight within the atomic spheres, ended near or below parallel spins and wasn't followed up. DFT often gives a metal weak moments that the real one lacks, so this one's may not be real.", "In r²SCAN+rVV10, a gap as narrow as this crystal's is often half the real one, or less."]}, "run_times": {"this_property": ["Our DFT code, r²SCAN+rVV10 single point with Bader charges (16 atoms, 175 k-points, spin-polarised): 43 s on 16 vCPUs (Intel Xeon)."]}}